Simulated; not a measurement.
{"formula": "MgGa4Al", "space_group": "C2/m", "property": "Bader charges", "method": {"name": "r²SCAN, with Bader's analysis of the density", "program": "our DFT code", "known_error": "In our tests on over 100 crystals, our DFT code's and VASP's mean charges of an element differed by 0.01 e in the median, and by about 0.3 e at most, in perchlorates, where our DFT code's match a calculation with all the electrons."}, "notes": ["A Bader charge is not an oxidation state: in a salt it's usually smaller, and in an alloy it also counts how the atoms share the space.", "Our own script averages the atoms' charges, and gives any maximum of the density on a bond between two like atoms of a non-metal or metalloid to those atoms.", "Electrons between the atoms, as in an electride, count as an atom's unless the density has a maximum there."], "caution": "The crystal's structure or ground state is in some doubt; see the notes after the results.", "structure": {"cell": {"a": 10.783, "b": 3.902, "c": 6.052, "beta": 121.43}, "sites": [["Mg", "2a", 0, 0, 0], ["Ga", "4i", 0.3409, 0, 0.1264], ["Ga", "4i", 0.3469, 0, 0.5819], ["Al", "2c", 0, 0, 0.5]], "relaxed_in": "r²SCAN", "starting_structure": "a calculated one from the Alexandria database"}, "values": {"mean_charges_e": {"Mg": 1.57, "Ga": -0.55, "Al": 0.64}, "mean_basin_volumes_Å3": {"Mg": 6.7, "Ga": 21.8, "Al": 14.7}}, "ground_state": {"method": "r²SCAN", "program": "our DFT code", "energy_above_hull_meV_per_atom": 109, "magnetic_order": "none"}, "notes_on_the_results": {"notes": ["The remaining notes are on the crystal's structure and ground state.", "The crystal's relaxation moved far from the starting structure."]}, "run_times": {"this_property": ["Our DFT code, r²SCAN single point with Bader charges (6 atoms, 864 k-points): 19 s on 4 vCPUs (AMD EPYC)."]}}